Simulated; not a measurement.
{"film": "NiAl", "face": "NiAl(110)", "precursor": "Ni(acac)2", "co_reactants": ["Al(CH3)3", "H2"], "abbreviations": {"Hacac": "acetylacetone (enol), C5H8O2", "acac": "acetylacetonate, C5H7O2"}, "about": "A calculated cycle of thermal atomic layer deposition (ALD), in growth on one face of the film itself, so it says nothing of nucleation on another material. Its values are calculated, and use a measurement only where they say so. The precursor and the process may never have been tried, and volatility wasn't calculated. * marks an adsorbed species, (g) a gas and (s) a solid. Formulas show which atoms are joined, and no multiple bonds.", "caveat": "In rev-vdW-DF2's tests of this slab with Cl, CO and an adatom, a finer k-mesh than the energies' moved an energy of adsorption by up to 0.02 eV (1.2%), a wider cell (where the site was the same) by 0.01 eV (1.1%), and more held layers by 0.04 eV (2.9%), where the percentages are of those energies' mean size.", "series": ["Thermal ALD on NiAl(110) with Al(CH3)3 and then H2, in which the metal's precursor changes", "Thermal ALD on NiAl(110) from Ni(acac)2, in which the co-reactant changes", "Thermal ALD from Ni(acac)2 and Al(CH3)3 and then H2, in which the film or its face changes"], "conditions": "Ni(acac)2 at 10 Pa for 2 s, then Al(CH3)3 at 100 Pa for 10 s, then H2 at 100 Pa for 10 s, each followed by 5 s in vacuum. Single Al(CH3)3 units are in equilibrium with larger molecules, which are taken to land as such units with no barrier.", "method": {"slab": "The slab was cut from the crystal at rev-vdW-DF2's lattice (a = 2.881 Å), and is 6.2 Å thick, with its lowest 50% of atoms held and Al and Ni outermost. In rev-vdW-DF2 it had the lowest surface energy of 8 endings of 5 low-index faces that aren't polar, each in its smallest cell, at chemical potentials midway between those of the film's equilibria with its two neighbouring solids.", "dft": "Plane-wave PAW DFT in our DFT code. Each adsorbed fragment and each step was calculated alone on a slab about 11 to 14 Å wide. Learned potentials proposed poses and paths, and rev-vdW-DF2 gave the structures and the adsorbates' harmonic vibrations. r²SCAN+rVV10, optB88-vdW and RPBE are single points on those. optB88-vdW is close kin to rev-vdW-DF2, so their agreement shows little. RPBE has no dispersion, and can leave a molecule unbound on those structures, which acts as a false barrier to its landing, so its kinetics means little for bulky precursors.", "network": "The steps were listed by rule: the loss of each ligand, the scissions of small fragments, chosen transfers of H and of ligands, and the ways to volatile products. A step outside that list may be faster. A metal complex or silane that any of our cycles doses is taken only in the pose in which it lands, even where a step makes it on the face. Some have a form that is lower by 0.2 to about 2 eV, so such a step can be far too slow. A larger ligand breaks down only by the one or two routes that a rough search with the learned potential PET-MAD found easiest, and takes H in one order. That choice matters: for one Ru precursor, adding other cycles' carbon fragments cut the growth 7 to 600 times, and the precursor's own deposition thousands of times. The co-reactant by itself runs on all this cycle's steps, which depend on the precursor's ligands, so its own deposit, and whether growth counts as self-limited, can differ greatly between cycles on one face.", "rates": "Harmonic transition-state theory, on the adsorbates' own modes less a saddle's lowest, with those under 50 cm⁻¹ raised to that, and ideal gases with their full entropy. There's no tunnelling, and equivalent paths count once. Diffusion and a molecule's landing in its adsorbed state are assumed to have no barrier. An atom joins or leaves a solid, with no barrier, as a bare adatom. On a flat face a lone one usually lies well above the solid, so the last ligand may leave more easily at a real step or island. A metal atom can also do so with one of the face's O, as at a kink, and in a further run with one halogen. Either can give etching, which may or may not be real. Where DFT's layers of a compound film's own elements, or of Al or Zn, gather into islands, atoms also pass straight between those and the solids, which can speed etching as well as growth, though a step's values are a lone adatom's. Other atoms first have to leave theirs.", "simulation": "Our own mean-field rate equations, with 15 sites a nm² and nothing fitted to measurements, ran from the clean face for up to 100 cycles. Residues can go on building up for thousands, so even a growth that isn't marked as still changing may later fall, or stop. By-products never return, one with a metal, Si or B but no C or H leaves no faster than its vapour pressure in that functional allows (where it isn't also a reactant, and the calculated solids and 100 Pa of O2 can make it up; RPBE's is often many powers of ten above the others', and can give false etching), and the face keeps its structure. In a cycle, residues stay on top and block the face, and a solid that their chemical potentials favour is only noted. The precursor was also run by itself, on the steps that all its cycles on this face share, and once more with its metal's carbides, nitrides, oxides and phosphides free to grow and one atomic layer of the film within reach. Any carbon of its own can also become graphite, with no barrier, in a third such run, and in no other. In those three its own O, and its N except on a nitride, are crowded as its other fragments are. No other solid has a surface of its own, so the model can miss the growth of an oxide that ends a real window. The cycles ended sooner only where they repeated exactly, or were very slow to integrate. Any others are marked as still changing if their deposit varied by over 5% plus 0.005 atoms a nm² in the last 30, unless they swing. A swing's mean can depend on the time steps. The metal and each calculated compound of the film's two elements can grow, with no barrier to nucleation or to mixing, though a bare metal atom reaches a compound only through its pure solid, and one atomic layer of the earlier film can react in each cycle, or in the whole of a reactant's run by itself. Many windows rest on that depth. Bare foreign adatoms that are under 1e-20 a site name no solid, unless the face also holds islands of them, or bare carbon chains.", "crowding": "A fragment's binding weakens as in DFT's layers of it, or of one with the same two or more atoms other than H, and steeply beyond the densest, which a small cell can make too sharp for a large ligand. Any other, and NH3, is raised by the layer's spreading pressure times its van der Waals footprint, and if it's volatile by at most its binding. Any attraction in DFT's layers is left out, unless single atoms gather into islands. A gas with a calculated vapour pressure counts as volatile above 1e-4 Pa, a sharp switch that can itself start or stop the growth. Only this cycle's own layers lend their curves, so another cycle on this face may crowd the same fragment differently. A molecule that may lie on top of the layer takes almost no room, so one that evaporates slowly can pile up past a layer. A metal complex's saddle is raised as its reactants are, and any other by the mean of its two sides. There are no hydrogen bonds between unlike species, so NH3 and H2O are hindered too much. In 5678 of our rev-vdW-DF2 calculations of a fragment or a saddle in a layer of another, made after this rule was chosen, the mean rise was 0.52 eV, and 0.80 eV by this rule, whose mean error was 0.50 eV (77% of the rises' mean size). 40% of those layers were of O, CO, Cl or F, and 75% on pure metals. A full layer can jam, since a step's products need their whole size in it, which can give a false lack of growth. Growth can be very sensitive to those sizes: making one residue 7% smaller cut one cycle's a hundredfold, and giving fragments that differ only in H their own sizes, in place of one, moved some onsets by over 200 K, in several functionals alike. The model also assumes that H crowds only H, that bare metal atoms crowd only each other, that a co-reactant's own O, N, halogen, Si, B, Al or Zn species crowd only each other (but for O beside a halide or oxide precursor), and that all the rest crowd each other. In DFT's layers those groups do crowd each other. The assumption stands in for a real layer's defects and for reactions on top of it, so the groups' amounts can add up to more than a real face holds. One further run has a single group. Where a layer was calculated in two cells, and its lone fragment binds more strongly in the wider one than in the narrower, that gain is left out, as is any smaller repulsion."}, "checks_against_measurements": ["This model missed our pass mark against published processes (70% of each outcome right, and temperatures within 50 K, better than guessing their median and 75% in order). So did an earlier version, whose cases guided its changes. It ran at its own doses, on flat faces, and is fitted to no case, but wasn't built blind to any. Growth counted, self-limited or not, at any temperature that the paper tried, unless one foreign solid stayed favoured. The figures are rev-vdW-DF2's. Its new cases are too few for a pass. Of 6 processes that grew the metal, it grew it in 3, but all of those are just old cases with one more dose. In 6 that grew an oxide or a nitride, it grew no metal, but nothing else either. For 7 precursors, its temperatures of decomposition were a mean 219 K from the published ones (42% of the absolute temperature; +162 K with its sign), or 120 K (23%; +40 K) if their carbon can become graphite, against 85 K for guessing their median. Many of the published ones are only upper bounds, and one is disputed. On the old cases, which are no test of the changes, it grew the metal in 19 of the 24 that did (RPBE in 4, and rev-vdW-DF2 in 2 if every adsorbate crowds every other), and wrongly in 3 of the 11 that didn't. It was off by 78 K (16%; +58 K) in 18 lowest reported temperatures of growth, against 47 K for guessing, and by 267 K (50%; +255 K) in 8 of decomposition, or 126 K (24%; +37 K) with graphite, against 86 K. Temperatures outside 50 to 650 °C count as those ends, and without graphite 9 of the 15 precursors didn't decompose below 650 °C. Most of the processes that grew the metal burn the ligands of Ru, Rh or Ir, and none confirms the model's growth from a chloride, or of a silicide or an aluminide.", "Against the tabulated enthalpies of 26 whole reactions of 12 precursors (halides, carbonyls and RuO₄), for each molecule of precursor, the mean absolute error was 1.57 eV (47% of the mean size) in rev-vdW-DF2, 1.59 (47%) in r²SCAN+rVV10, 1.94 (57%) in optB88-vdW and 1.76 (52%) in RPBE. Every one was too far uphill in every method, so the methods' spread doesn't show this error. VASP repeated three of them in all but RPBE, and was a further 0.05 to 0.36 eV uphill (2% to 13% of the error). In rev-vdW-DF2, 93 differences between them of over 0.3 eV (5.1 on average) were 15% off, and 95% had the right sign. So rev-vdW-DF2 missed our pass mark (0.5 eV and 15%). For 3 that burn two precursors' ligands, the mean absolute error was 5.53 eV (8.9% of the mean size) in rev-vdW-DF2, 4.46 (7.1%) in r²SCAN+rVV10, 5.67 (9.1%) in optB88-vdW and 4.88 (7.8%) in RPBE. So rev-vdW-DF2 missed our pass mark (the same).", "Against 15 barriers of small molecules on Ru, Rh, Ir and NiAl, derived from measurements (three are those of functionals that match molecular beams, one of them RPBE), the mean absolute error was 0.41 eV (46% of the mean size) in rev-vdW-DF2, 0.50 (55%) in r²SCAN+rVV10, 0.35 (39%) in optB88-vdW and 0.16 (18%) in RPBE. On average rev-vdW-DF2 put the 7 from the gas 0.56 eV (77%) too low, the 5 splittings on the surface 0.29 eV (31%) too low and the 3 recombinations 0.28 eV (22%) too high. In rev-vdW-DF2, 29 differences between them of over 0.2 eV (0.87 on average) were 58% off, and 86% had the right sign. So rev-vdW-DF2 missed our pass mark (0.2 eV and 25%, with differences under 50% off and 85% right in sign). RPBE met it. Trends between faces are barely tested. No measured case had a halogen, a precursor or a large ligand, or was on Mo or a silicide.", "Against 9 binding energies of H, O and small molecules on Ru, Rh and Ir, derived from measurements, the mean absolute error was 0.33 eV (29% of the mean size) in rev-vdW-DF2, 0.49 (43%) in r²SCAN+rVV10, 0.33 (29%) in optB88-vdW and 0.29 (25%) in RPBE. In rev-vdW-DF2, all of them were too strong. RPBE's error is mostly that of NH₃ and two alkanes, which it binds too weakly or not at all. In rev-vdW-DF2, 7 differences between them of over 0.2 eV (0.61 on average) were 25% off, and 100% had the right sign. So rev-vdW-DF2 missed our pass mark (0.2 eV and 25%, with differences under 50% off and 85% right in sign). Trends between faces are barely tested. No measured case had a halogen, a precursor or a large ligand, or was on Mo or a compound."], "this_network": {"fragments": 73, "steps": {"with a saddle": 102, "with no saddle on their lowest proposed path": 3, "with an estimated top": 1, "dropped, since a fragment of theirs falls apart by itself": 1}, "layers": 14}, "how_steps_are_given": "Each functional's list is the reaction energy and the barrier (electronic, in eV), and log10 of the rate constant per second at 200, 300 and 400 °C. All are for the bare face, and count from reactants that lie apart, so crowding changes them. A rate is the constant times each reactant's coverage, and a landing's is for one site at its dose's pressure. The bonds and the prefactor are rev-vdW-DF2's, and the prefactor goes with the electronic barrier at 300 °C. The lists of fastest steps rank only scissions, chosen transfers and desorption, and not additions or most other reverse steps, which may be faster.", "cycle": {"simulation": "rev-vdW-DF2's at 350 °C", "outcome": "self-limited growth, off the film's composition, with solid Al2O3 favoured", "its last cycle's balance for each Ni atom, to two figures, without traces but with side reactions, which an endless supply of gas can make huge": "Ni(acac)2(g) + 10 Al(CH3)3(g) → 0.24 Ni2Al3(s) + 0.019 Ni3Al4(s) + 0.47 NiAl3(s) + 0.43 Al(acac)(CH3)2(g) + 1.5 AlH2(acac)(g) + 5.9 AlH(CH3)2(g) + 0.056 CH3CCC(CH3)O(g) + 0.87 CH2CCHCCH(g) + 2.6 C2H2(g) + 5.6 H2(g) + 7.8 CH3(g)", "route": "One closed route along that cycle's net flows, for one unit of NiAl3. Others run beside it, so its net reaction needn't be the balance. By rev-vdW-DF2's free energies, about 1e-3 Pa of each by-product would stop it, and the model lets none build up.", "net": {"reaction": "Ni(acac)2(g) + 5 Al(CH3)3(g) + 2 H2(g) → NiAl3(s) + 2 AlH2(acac)(g) + 15 CH3(g)", "electronic energy, and free energy at 200, 300 and 400 °C with each gas at 1 bar, in eV": {"rev-vdW-DF2": [22.5, 15.36, 14.13, 12.93], "r²SCAN+rVV10": [20.1, 12.96, 11.73, 10.53], "optB88-vdW": [22.33, 15.19, 13.97, 12.76], "RPBE": [20.97, 13.83, 12.61, 11.4]}, "agreement": "The functionals agree on the sign at 300 °C, where they differ by up to 2.40 eV, or 18% of its mean size.", "by_other_methods": {"about": "Enthalpy at 298 K, partly from measurement. The gases and the solid's free atoms are in each method, in Gaussians, with rev-vdW-DF2's vibrations. The atoms condense by their elements' measured enthalpies of sublimation (CRC Handbook, 2000), and a compound forms from its elements in rev-vdW-DF2. It has no spin–orbit coupling, whose lowering of a heavy atom would put deposition further downhill. No rate or simulation uses it. Against the tabulated enthalpies of 12 reductions of gaseous halides and oxides by H₂, the mean absolute error was 0.46 eV (20% of the mean size) in ωB97M-V, 0.55 (23%) in ωB97M(2) and 0.35 (15%) in CCSD(T). So ωB97M-V missed our pass mark (0.5 eV and 15%). On the 26 reactions by which the slabs' methods were checked, the mean absolute error was 0.72 eV (21% of the mean size) in ωB97M-V, 0.85 (25%) in ωB97M(2) and 0.32 (9.4%) in CCSD(T). On the 3 that burn ligands, the mean absolute error was 1.68 eV (2.7% of the mean size) in ωB97M-V, 1.68 (2.7%) in ωB97M(2) and 0.32 (2.1%) in CCSD(T) (on the 1 that gave a value). No scored case had Rh or Ir. The double hybrid ωB97M(2) can break down on Ni and Co complexes: it gives 4.0 eV for Ni(CO)4 → Ni + 4 CO, over twice CCSD(T)'s 1.9. No scored case had Co.", "enthalpy_at_25_°C_eV": {"CCSD(T)": 21.02, "ωB97M-V": 21.61, "ωB97M(2)": 22.27}}}, "doses": [{"dose": "Ni(acac)2", "sum": "NiAl3(s) + Ni(acac)2(g) + 2 Al(CH3)* + 4 H* → Ni2Al3(s) + 2 AlH2(acac)(g) + 2 CH3(g)", "steps": [{"step": "Ni(acac)2(g) → Ni(acac)2*", "rev-vdW-DF2": [-1.77, 0.0, 3.7, 3.7, 3.6], "r²SCAN+rVV10": [-2.35, 0.0, 3.7, 3.7, 3.6], "optB88-vdW": [-2.03, 0.0, 3.7, 3.7, 3.6], "RPBE": [0.06, 0.06, -2.0, -1.8, -1.6]}, {"step": "Ni(acac)2* → Ni(acac)* + acac*", "note": "Its lowest proposed path had no saddle. Any further barrier is the height of a pose on that path over the lowest one.", "rev-vdW-DF2": [-0.66, 0.27, 10.7, 11.3, 11.7], "r²SCAN+rVV10": [-0.26, 0.33, 10.1, 10.8, 11.2], "optB88-vdW": [-0.64, 0.24, 11.0, 11.5, 11.9], "RPBE": [-0.87, 0.38, 9.5, 10.3, 10.8], "log10_prefactor": 13.6}, {"step": "Ni(acac)* → Ni* + acac*", "rev-vdW-DF2": [0.27, 6.1, 7.3, 8.2], "r²SCAN+rVV10": [0.62, 2.3, 4.2, 5.5], "optB88-vdW": [0.2, 0.6, 6.9, 7.9, 8.7], "RPBE": [0.46, 0.93, 3.3, 5.0, 6.2], "bonds_at_the_saddle": "Ni–O 2.27 Å", "log10_prefactor": 13.2}, {"step": "Al(CH3)* + acac* → Al(acac)(CH3)*", "times": "2", "note": "Its top is the highest of several saddles.", "rev-vdW-DF2": [-0.86, 0.11, 10.5, 10.6, 10.7], "r²SCAN+rVV10": [-0.86, 0.21, 9.3, 9.7, 10.0], "optB88-vdW": [-0.88, 0.1, 10.5, 10.7, 10.8], "RPBE": [-0.74, 0.37, 7.7, 8.3, 8.8], "bonds_at_the_saddle": "Al–O 2.55 Å", "log10_prefactor": 11.6}, {"step": "Al(acac)(CH3)* → Al(acac)* + CH3*", "times": "2", "rev-vdW-DF2": [0.62, 0.88, 2.9, 4.5, 5.7], "r²SCAN+rVV10": [0.43, 0.87, 3.0, 4.6, 5.7], "optB88-vdW": [0.78, 0.93, 2.4, 4.1, 5.3], "RPBE": [0.53, 0.96, 2.1, 3.8, 5.1], "bonds_at_the_saddle": "Al–C 3.01 Å", "log10_prefactor": 12.3}, {"step": "Al(acac)* + H* → AlH(acac)*", "times": "2", "rev-vdW-DF2": [0.06, 0.18, 11.1, 11.5, 11.7], "r²SCAN+rVV10": [0.1, 0.22, 10.7, 11.1, 11.4], "optB88-vdW": [0.01, 0.17, 11.3, 11.6, 11.9], "RPBE": [0.07, 0.21, 10.8, 11.2, 11.5], "bonds_at_the_saddle": "Al–H 2.53 Å", "log10_prefactor": 13.1}, {"step": "AlH(acac)* + H* → AlH2(acac)*", "times": "2", "rev-vdW-DF2": [0.16, 0.2, 11.1, 11.5, 11.8], "r²SCAN+rVV10": [0.19, 0.23, 10.7, 11.2, 11.5], "optB88-vdW": [0.14, 0.18, 11.2, 11.6, 11.9], "RPBE": [0.11, 0.21, 11.2, 11.6, 11.8], "bonds_at_the_saddle": "Al–H 2.29 Å", "log10_prefactor": 13.2}, {"step": "AlH2(acac)* → AlH2(acac)(g)", "times": "2", "rev-vdW-DF2": [1.94, 1.94, -2.1, 1.4, 3.8], "r²SCAN+rVV10": [2.39, 2.39, -6.9, -2.6, 0.4], "optB88-vdW": [1.84, 1.84, -1.1, 2.2, 4.5], "RPBE": [1.05, 1.05, 7.4, 9.2, 10.4], "log10_prefactor": 18.4}, {"step": "CH3* → CH3(g)", "times": "2", "rev-vdW-DF2": [1.69, 1.69, -0.5, 2.4, 4.4], "r²SCAN+rVV10": [1.69, 1.69, -0.6, 2.4, 4.4], "optB88-vdW": [1.59, 1.59, 0.5, 3.3, 5.2], "RPBE": [1.12, 1.12, 5.5, 7.4, 8.7], "log10_prefactor": 17.2}, {"step": "Ni* → Ni(s)", "reaction_energy_eV": {"rev-vdW-DF2": -0.96, "r²SCAN+rVV10": -1.2, "optB88-vdW": -0.92, "RPBE": -0.87}}, {"step": "2/3 NiAl3(s) → 1/3 Ni2Al3(s) + Al*", "times": "3", "reaction_energy_eV": {"rev-vdW-DF2": 0.25, "r²SCAN+rVV10": 0.31, "optB88-vdW": 0.19, "RPBE": 0.4}}, {"step": "1/3 Ni(s) + Al* → 1/3 NiAl3(s)", "times": "3", "reaction_energy_eV": {"rev-vdW-DF2": -0.74, "r²SCAN+rVV10": -0.82, "optB88-vdW": -0.7, "RPBE": -0.86}}]}, {"dose": "Al(CH3)3", "sum": "Ni2Al3(s) + 5 Al(CH3)3(g) → 2 NiAl3(s) + 2 Al(CH3)* + 13 CH3(g)", "steps": [{"step": "Al(CH3)3(g) → Al(CH3)3*", "times": "5", "rev-vdW-DF2": [-0.91, 0.0, 5.0, 4.9, 4.9], "r²SCAN+rVV10": [-1.08, 0.0, 5.0, 4.9, 4.9], "optB88-vdW": [-0.93, 0.0, 5.0, 4.9, 4.9], "RPBE": [0.05, 0.05, -0.9, -0.6, -0.3]}, {"step": "Al(CH3)3* → Al(CH3)2* + CH3*", "times": "5", "rev-vdW-DF2": [-0.11, 0.13, 11.9, 12.1, 12.2], "r²SCAN+rVV10": [-0.26, 0.06, 12.5, 12.6, 12.7], "optB88-vdW": [0.0, 0.21, 11.0, 11.4, 11.6], "RPBE": [-0.08, 0.19, 11.2, 11.6, 11.8], "bonds_at_the_saddle": "Al–C 2.90 Å", "log10_prefactor": 13.2}, {"step": "Al(CH3)2* → Al(CH3)* + CH3*", "times": "5", "rev-vdW-DF2": [0.25, 0.42, 7.2, 8.0, 8.5], "r²SCAN+rVV10": [0.08, 0.36, 7.8, 8.5, 8.9], "optB88-vdW": [0.37, 0.45, 6.8, 7.7, 8.2], "RPBE": [0.39, 0.56, 5.7, 6.7, 7.4], "bonds_at_the_saddle": "Al–C 3.01 Å", "log10_prefactor": 11.7}, {"step": "Al(CH3)* → Al* + CH3*", "times": "3", "rev-vdW-DF2": [1.26, 1.47, -3.4, -0.7, 1.2], "r²SCAN+rVV10": [1.33, 1.69, -5.6, -2.5, -0.4], "optB88-vdW": [1.33, 1.47, -3.3, -0.6, 1.3], "RPBE": [1.63, 1.81, -6.9, -3.6, -1.3], "bonds_at_the_saddle": "Al–C 3.02 Å", "log10_prefactor": 12.3}, {"step": "1/3 Ni2Al3(s) + Al* → 2/3 NiAl3(s)", "times": "3", "reaction_energy_eV": {"rev-vdW-DF2": -0.25, "r²SCAN+rVV10": -0.31, "optB88-vdW": -0.19, "RPBE": -0.4}}, {"step": "CH3* → CH3(g)", "times": "13", "values": "as above"}]}, {"dose": "H2", "sum": "2 H2(g) → 4 H*", "steps": [{"step": "H2(g) → H2*", "times": "2", "rev-vdW-DF2": [-0.04, 0.0, 5.8, 5.7, 5.7], "r²SCAN+rVV10": [-0.04, 0.0, 5.8, 5.7, 5.7], "optB88-vdW": [-0.05, 0.0, 5.8, 5.7, 5.7], "RPBE": [0.01, 0.01, 5.8, 5.7, 5.7]}, {"step": "H2* → 2 H*", "times": "2", "note": "Its top is the highest of several saddles.", "rev-vdW-DF2": [-0.57, 0.21, 8.8, 9.0, 9.2], "r²SCAN+rVV10": [-0.86, 0.01, 10.9, 10.8, 10.7], "optB88-vdW": [-0.44, 0.33, 7.5, 8.0, 8.3], "RPBE": [-0.36, 0.38, 6.9, 7.5, 7.9], "bonds_at_the_saddle": "H–H 1.26 Å", "log10_prefactor": 10.9}]}]}, "competing_reactions": {"fastest_steps_of_each_reactant_and_ligand": {"Ni(acac)2*": [{"step": "Ni(acac)2* → Ni(acac)* + acac*", "values": "as above"}, {"step": "Ni(acac)2* + H* → Ni(acac)* + Hacac*", "note": "Its top isn't a converged saddle, but is held where a learned potential's was.", "rev-vdW-DF2": [0.13, 0.79, 2.8, 4.5, 5.7], "r²SCAN+rVV10": [0.53, 1.47, -4.4, -1.4, 0.6], "optB88-vdW": [0.3, 0.83, 2.4, 4.1, 5.4], "RPBE": [0.54, 1.06, -0.1, 2.1, 3.6], "log10_prefactor": 11.5}, {"step": "Ni(acac)2* → Ni(acac)2(g)", "rev-vdW-DF2": [1.77, 1.77, -0.8, 2.4, 4.6], "r²SCAN+rVV10": [2.35, 2.35, -6.9, -2.7, 0.3], "optB88-vdW": [2.03, 2.03, -3.6, 0.1, 2.6], "RPBE": [-0.06, 0.0, 13.0, 13.1, 13.1], "log10_prefactor": 17.9}], "Al(CH3)3*": [{"step": "Al(CH3)3* → Al(CH3)2* + CH3*", "values": "as above"}, {"step": "Al(CH3)3* → Al(CH3)3(g)", "rev-vdW-DF2": [0.91, 0.91, 8.6, 10.2, 11.2], "r²SCAN+rVV10": [1.08, 1.08, 6.8, 8.6, 9.9], "optB88-vdW": [0.93, 0.93, 8.4, 10.0, 11.0], "RPBE": [-0.05, 0.0, 13.0, 13.1, 13.1], "log10_prefactor": 18.2}], "H2*": [{"step": "H2* → H2(g)", "rev-vdW-DF2": [0.04, 0.04, 11.8, 11.7, 11.6], "r²SCAN+rVV10": [0.04, 0.04, 11.8, 11.7, 11.6], "optB88-vdW": [0.05, 0.05, 11.6, 11.6, 11.5], "RPBE": [-0.01, 0.0, 12.3, 12.1, 11.9], "log10_prefactor": 12.0}, {"step": "H2* → 2 H*", "values": "as above"}], "acac*": [{"step": "acac* → CH3C(O)CC(CH3)O* + H*", "rev-vdW-DF2": [-0.05, 0.6, 7.0, 7.9, 8.5], "r²SCAN+rVV10": [-0.19, 0.53, 7.8, 8.5, 9.1], "optB88-vdW": [0.07, 0.75, 5.4, 6.6, 7.4], "RPBE": [0.21, 0.84, 4.4, 5.8, 6.7], "bonds_at_the_saddle": "C–H 1.59 Å", "log10_prefactor": 13.2}, {"step": "acac* → CH3CCHC(CH3)O* + O*", "rev-vdW-DF2": [-0.13, 0.59, 5.8, 6.7, 7.4], "r²SCAN+rVV10": [-0.24, 0.52, 6.5, 7.3, 7.9], "optB88-vdW": [-0.11, 0.58, 5.9, 6.9, 7.5], "RPBE": [0.7, 1.25, -1.3, 0.9, 2.5], "bonds_at_the_saddle": "C–O 2.04 Å", "log10_prefactor": 11.9}], "CH3*": [{"step": "CH3* → CH2* + H*", "rev-vdW-DF2": [0.4, 0.87, 5.1, 6.5, 7.5], "r²SCAN+rVV10": [0.36, 0.89, 5.0, 6.4, 7.5], "optB88-vdW": [0.43, 0.92, 4.6, 6.1, 7.2], "RPBE": [0.53, 0.96, 4.2, 5.8, 6.9], "bonds_at_the_saddle": "C–H 1.88 Å", "log10_prefactor": 14.2}, {"step": "CH3* → CH3(g)", "values": "as above"}]}, "the_precursor_alone": {"about": "One dose and purge of the precursor on the clean face at 400 °C, in rev-vdW-DF2's simulation.", "gases_given_off_less_taken_up_per_nm2": {"H2(g)": 4.3, "CH3CCH(g)": 1.5, "Ni(acac)2(g)": -1.4, "CH3CCC(CH3)O(g)": 0.63, "C2H2(g)": 0.22}, "left_on_each_nm2": {"O*": 5.0, "C2*": 1.3}, "one_of_its_routes": "3/2 NiAl(s) + Ni(acac)2(g) → 1/2 Ni5Al3(s) + 2 CH3CCC(CH3)O(g) + H2(g) + 2 O*", "steps": [{"step": "Ni(acac)2(g) → Ni(acac)2*", "values": "as above"}, {"step": "Ni(acac)2* → Ni(acac)* + acac*", "values": "as above"}, {"step": "Ni(acac)* → Ni* + acac*", "values": "as above"}, {"step": "acac* → CH3C(O)CC(CH3)O* + H*", "times": "2", "values": "as above"}, {"step": "CH3C(O)CC(CH3)O* → CH3CCC(CH3)O* + O*", "times": "2", "rev-vdW-DF2": [-0.26, 0.65, 6.2, 7.3, 8.1], "r²SCAN+rVV10": [-0.39, 0.66, 6.2, 7.3, 8.1], "optB88-vdW": [-0.27, 0.68, 6.0, 7.1, 7.9], "RPBE": [0.07, 0.99, 2.7, 4.4, 5.6], "bonds_at_the_saddle": "C–O 1.81 Å", "log10_prefactor": 13.1}, {"step": "CH3CCC(CH3)O* → CH3CCC(CH3)O(g)", "times": "2", "rev-vdW-DF2": [2.66, 2.66, -8.1, -3.3, 0.1], "r²SCAN+rVV10": [2.99, 2.99, -11.6, -6.1, -2.3], "optB88-vdW": [2.63, 2.63, -7.7, -3.0, 0.4], "RPBE": [1.26, 1.26, 6.9, 9.1, 10.7], "log10_prefactor": 20.2}, {"step": "2 H* → H2*", "note": "Its top is the highest of several saddles.", "rev-vdW-DF2": [0.57, 0.78, 5.4, 6.9, 7.9], "r²SCAN+rVV10": [0.86, 0.87, 4.4, 6.1, 7.3], "optB88-vdW": [0.44, 0.78, 5.5, 7.0, 8.0], "RPBE": [0.36, 0.74, 5.8, 7.3, 8.3], "bonds_at_the_saddle": "H–H 1.26 Å", "log10_prefactor": 13.8}, {"step": "H2* → H2(g)", "values": "as above"}, {"step": "Ni* → Ni(s)", "values": "as above"}, {"step": "5/2 NiAl(s) → 1/2 Ni5Al3(s) + Al*", "times": "3/5", "reaction_energy_eV": {"rev-vdW-DF2": 1.19, "r²SCAN+rVV10": 1.42, "optB88-vdW": 1.12, "RPBE": 1.33}}, {"step": "2/3 Ni(s) + Al* → 1/3 Ni2Al3(s)", "times": "3/2", "reaction_energy_eV": {"rev-vdW-DF2": -1.22, "r²SCAN+rVV10": -1.33, "optB88-vdW": -1.2, "RPBE": -1.33}}, {"step": "5/9 Ni2Al3(s) → 2/9 Ni5Al3(s) + Al*", "times": "9/10", "reaction_energy_eV": {"rev-vdW-DF2": 0.91, "r²SCAN+rVV10": 1.05, "optB88-vdW": 0.9, "RPBE": 1.02}}]}, "by_thermodynamics": {"about": "Each reactant's most favourable overall reaction by itself or with the film, whatever its rate, among the calculated solids and this network's gases, by rev-vdW-DF2's free energy at 300 °C.", "Ni(acac)2": {"reaction": "49/6 NiAl(s) + Ni(acac)2(g) → 11/6 Ni5Al3(s) + 4/3 Al2O3(s) + 13/2 C(s) + 7/2 CH4(g)", "electronic energy, and free energy at 200, 300 and 400 °C with each gas at 1 bar, in eV": {"rev-vdW-DF2": [-14.04, -14.95, -15.09, -15.22], "r²SCAN+rVV10": [-14.56, -15.47, -15.61, -15.74], "optB88-vdW": [-14.87, -15.79, -15.92, -16.05], "RPBE": [-11.12, -12.04, -12.17, -12.3]}, "agreement": "The functionals agree on the sign at 300 °C, where they differ by up to 3.75 eV, or 26% of its mean size."}, "Al(CH3)3": {"reaction": "2 NiAl(s) + Al(CH3)3(g) → Ni2Al3(s) + 3/4 C(s) + 9/4 CH4(g)", "electronic energy, and free energy at 200, 300 and 400 °C with each gas at 1 bar, in eV": {"rev-vdW-DF2": [-1.76, -2.04, -2.1, -2.16], "r²SCAN+rVV10": [-1.78, -2.06, -2.12, -2.18], "optB88-vdW": [-1.71, -1.98, -2.04, -2.1], "RPBE": [-1.58, -1.86, -1.92, -1.98]}, "agreement": "The functionals agree on the sign at 300 °C, where they differ by up to 0.20 eV, or 10% of its mean size."}, "H2": "none"}, "decomposition_in_the_gas": {"method": "Single points in Gaussian bases in our DFT code, on PBE0-D3(BJ) structures, for the single steps that a search with the learned potential OrbMol-v2 found likeliest. Saddles have transition-state theory's rates, and bonds that break without one a ceiling, from rejoining at every collision. The rates are for 10 Pa of the vapour in 100 Pa of N2, and are forward ones alone, so less is lost where the products rejoin. Surfaces, chains and routes of several steps aren't counted, and can be far faster. Against 5 measured rates of silanes' and aluminium alkyls' eliminations at high pressure, the rates were off by a mean factor of 18.1 in ωB97M-V, 19.8 in PBE0-D3(BJ) and 86.0 in r²SCAN-D4. As free-energy barriers, in ωB97M-V, 8 differences between them of over 0.2 eV (0.68 on average) were 29% off, and 100% had the right sign. So ωB97M-V missed our pass mark (tenfold, with differences under 50% off and 85% right in sign). No transition metal's rate was checked, nor the slowing at low pressure. These rates aren't in the simulation.", "Ni(acac)2": {"fastest_at_400_°C": "Ni(acac)2 → Ni(acac)(CH3) + CH3C(O)CHCO", "doubts": ["Some of these results are doubtful; see the notes after them."], "log10 of a ceiling on the calculated channels' forward rate per second at 200, 300 and 400 °C": {"ωB97M-V": [-10.2, -6.0, -3.0], "PBE0-D3(BJ)": [-9.4, -5.3, -2.4], "r²SCAN-D4": [-10.0, -4.3, -0.3], "ωB97M(2)": [-12.4, -6.2, -1.9], "CCSD(T)": [-10.5, -4.7, -0.6]}, "notes_on_the_results": {"doubts": ["The fastest channel, Ni(acac)2 → Ni(acac)(CH3) + CH3C(O)CHCO, needs a change of spin, so its real rate may be lower by many powers of ten.", "ωB97M-V's barrier of Ni(acac)2 → Ni(acac)(CH3) + CH3C(O)CHCO is 31 kJ/mol above CCSD(T)'s 192 (both electronic), so the main value is unsure."]}}, "Al(CH3)3": {"fastest_at_400_°C": "Al(CH3)3 → Al(CH3)2 + CH3", "log10 of a ceiling on the calculated channels' forward rate per second at 200, 300 and 400 °C": {"ωB97M-V": [-21.6, -14.8, -9.9], "PBE0-D3(BJ)": [-18.9, -12.6, -8.1], "r²SCAN-D4": [-17.6, -11.4, -7.1], "ωB97M(2)": [-21.1, -14.3, -9.6], "CCSD(T)": [-20.3, -13.7, -9.0]}}, "H2": {"fastest_at_400_°C": "H2 → 2 H", "log10 of a ceiling on the calculated channels' forward rate per second at 200, 300 and 400 °C": {"ωB97M-V": [-39.8, -31.6, -25.8], "PBE0-D3(BJ)": [-38.0, -30.1, -24.5], "r²SCAN-D4": [-39.4, -31.3, -25.6], "ωB97M(2)": [-39.8, -31.6, -25.8], "CCSD(T)": [-40.2, -31.9, -26.1]}}}}, "simulated_growth": {"about": "Simulated every 25 °C. Growth is the metal's atoms a nm² in the last cycle, and counts from 0.15. It's unlimited, as in chemical vapour deposition, if it's over 30 or if a dose of the precursor by itself still deposits over a quarter as much after 200 to 1,900 s of it, on the shared steps, which lack any traps or routes that this cycle's add. That deposit may then still be changing, by tenfold or more. What one reactant deposits otherwise is named at about that share, and etching is a net loss of the metal. Such rates assume an endless supply of gas. Self-limited growth needn't be saturated, since the cycle may clear the residues that stop a reactant by itself. A window is where growth is self-limited, the metal's share of the deposit is within 9 at.% of the film's, the precursor doesn't go on depositing with its residues, and no foreign solid is named. One is named only if it's favoured at the end of every dose (in unlimited growth, of the precursor's), among the elements and the incomplete set of compounds, nearly all binary, that were calculated. The face also has to hold over one atom a nm² of each of its foreign elements, even if only in whole ligands, so a solid may be favoured within a window too. Of several, the one that gains most for each of its atoms is named, though another may be more stable. Where the cycles swing, and no solid passes that test in all of them, one that passes it in over half of them is named. Wherever growth passed those tests as self-limited, up to five cycles were also run with the precursor's dose 100 times as long, and likewise with that of any co-reactant with Al or Zn. The precursor's part of a deposit is its metal, and that co-reactant's is all the rest. Unless that part was then under 4.5 atoms a nm², or under 7.5 times the usual growth, whole runs followed with the dose 10 and 100 times as long, and one that swings gives its mean. A rise from one length to the next is steep if each usual dose's length adds over 0.15 atoms a nm², and over a quarter of the usual growth. Growth doesn't count as self-limited where that part passes 45 atoms a nm² (80 for the precursor on a metal, with a co-reactant of Si or B, or with one of Al or Zn where the precursor alone deposits under 0.15) with or after a steep rise, even if it then levels off. Where the hundredfold dose gave under 45, but over 13.5 and over 22.5 times the usual growth, a dose 1,000 times as long was run too, which counts only if its own rise is steep. All those runs start from the clean face, which a longer dose can poison sooner, so a rise can be missed. The amounts are given up to 400 °C, and not for the further runs. All four functionals put every checked deposition from a halide, a carbonyl or RuO4 too far uphill, by about half of its enthalpy's mean size, so a lack of growth, or etching, may be false even where they agree.", "doubt": "The precursor's carbon has no sink in the model's main runs, so any that stays shuts the face, and limits the growth by assumption. A lack of deposition by the precursor alone, or a window's upper end, is therefore no sign that it's stable. In the other limit, if its carbon can also become graphite with no barrier, which may be too easy, the precursor alone still stops up to 650 °C in rev-vdW-DF2. Other residues, or fragments that don't reach bare C, can still shut the face, so that is no sign of stability either. At 125 to 150 °C in rev-vdW-DF2 the cycles don't settle, but swing, and their mean is given. Such swings need the model's uniform layer, and may not be real. Near or below the simulated amounts of O*, DFT's layers rebuild the face or react, so their saturation is unsure, and a real face may go on reacting.", "rev-vdW-DF2": {"outcomes": {"50 to 75 °C": "no growth of NiAl, with solid Al2O3 favoured", "100 °C": "self-limited growth, off the film's composition, with solid Al2O3 favoured", "125 to 150 °C": "self-limited growth, off the film's composition, with solid C favoured", "175 °C": "no growth of NiAl, with solid C favoured", "200 to 325 °C": "no growth of NiAl, with solid Al2O3 favoured", "350 to 375 °C": "self-limited growth, off the film's composition, with solid Al2O3 favoured", "400 to 500 °C": "growth, off the film's composition, with solid Al2O3 favoured; the deposit rises steeply with a longer dose of Al(CH3)3, to several layers", "525 to 575 °C": "the cycles deposit an excess of the co-reactant's metal, off the film's composition, with solid Al2O3 favoured", "600 to 650 °C": "the cycles deposit an excess of the co-reactant's metal, off the film's composition"}, "°C": [100, 150, 200, 250, 300, 350, 400], "Ni in a cycle": [0.29, 0.32, 0.06, 0.098, 0.13, 0.18, 0.31], "Al in a cycle": [0, 0, 0.047, 0.13, 0.21, 0.39, 2.0], "Ni from the precursor alone, with no sink for its carbon": [0, 0.018, 0, 0, 0, 0, 0], "Ni from the precursor alone, if its residues can form solids, and its carbon graphite, with no barrier": [0, 0.019, 0, 0, 0, 0, 0], "atoms a nm² in a cycle with longer doses of Al(CH3)3": {"350 °C": {"times as long": [1, 10, 100], "Ni": [0.18, 0.18, 0.27], "Al": [0.39, 1.5, 7.8]}, "375 °C": {"times as long": [1, 10, 100, 1000], "Ni": [0.22, 0.28, 0.44, 0.85], "Al": [0.73, 5.3, 18, 120]}, "400 °C": {"times as long": [1, 10, 100, 1000], "Ni": [0.31, 0.46, 0.75, 1.8], "Al": [2.0, 10, 45, 300]}}, "still_changing_in_the_last_cycle": "100 and 175 °C", "earlier_cycles_that_did_grow_where_the_last_doesn't,_if_ten_or_more": {"175 °C": 48, "200 °C": 32, "225 °C": 23, "250 °C": 21, "275 °C": 24, "300 °C": 33, "325 °C": 84}, "where_the_layer_swings_from_cycle_to_cycle_so_that_the_last_ones'_mean_is_given": "125 to 150 and 450 to 475 °C", "C left in broken ligands by its first dose": [11, 9.0, 7.5, 5.0, 5.5, 5.7, 5.9], "at_75_°C_where_the_cycles_give_no_growth": {"left_on_each_nm2": {"O*": 4.5, "CH3CCCCH3*": 1.9, "Al(CH3)*": 1.8, "Al(CH3)2*": 0.22}, "most_limiting_step": "Ni(acac)2* → Ni(acac)* + acac*, in the dose and purge of Ni(acac)2. Its barrier on the bare face is 0.27 eV. Made ten times faster both ways, it raises the growth a few cycles later from 0.0069 to 0.068, the most of 22 tried that pile up no residue. Over the last 20 of 200 more cycles the mean growth is 0.069 with that haste, and 0.0071 without."}}, "r²SCAN+rVV10": {"outcomes": {"50 to 125 °C": "no growth of NiAl, with solid Al2O3 favoured", "150 °C": "self-limited growth, off the film's composition, with solid Al2O3 favoured", "175 to 350 °C": "no growth of NiAl, with solid Al2O3 favoured", "375 to 400 °C": "the cycles deposit an excess of the co-reactant's metal, with solid Al2O3 favoured", "425 to 500 °C": "growth, off the film's composition, with solid Al2O3 favoured; the deposit rises steeply with a longer dose of Al(CH3)3, to several layers", "525 to 650 °C": "the cycles deposit an excess of the co-reactant's metal, off the film's composition, with solid Al2O3 favoured"}, "°C": [100, 150, 200, 250, 300, 350, 400], "Ni in a cycle": [0.043, 0.27, 0, 0, 0, 0.028, 0.13], "Al in a cycle": [0, 0, 0, 0.025, 0.091, 0.7, 1.6], "Ni from the precursor alone, with no sink for its carbon": [0, 0, 0, 0, 0, 0, 0], "Ni from the precursor alone, if its residues can form solids, and its carbon graphite, with no barrier": [0, 0, 0, 0, 0.027, 0, 0], "still_changing_in_the_last_cycle": "100, 150 to 175, 250 and 300 °C", "earlier_cycles_that_did_grow_where_the_last_doesn't,_if_ten_or_more": {"125 °C": 35, "175 °C": 66, "250 °C": 13, "275 °C": 21, "300 °C": 21, "325 °C": 14, "350 °C": 11}, "where_the_layer_swings_from_cycle_to_cycle_so_that_the_last_ones'_mean_is_given": "450 to 475 °C", "C left in broken ligands by its first dose": [9.8, 11, 9.9, 7.3, 7.7, 7.6, 7.4], "at_125_°C_where_the_cycles_give_no_growth": {"left_on_each_nm2": {"O*": 5.8, "Al(CH3)*": 5.5, "CH3CCCCH3*": 1.9, "Al(CH3)2*": 0.09}, "most_limiting_step": "Ni(acac)* → Ni* + acac*, in the dose and purge of Ni(acac)2. Made ten times faster both ways, it raises the growth a few cycles later from 0.1 to 0.21, the most of 27 tried that pile up no residue. Over the last 20 of 200 more cycles the mean growth is 0.37 with that haste, and 0.077 without. It makes a bare adatom, which real growth may not need."}}, "optB88-vdW": {"outcomes": {"50 °C": "no growth of NiAl, with solid Al2O3 favoured", "75 to 100 °C": "self-limited growth, off the film's composition, with solid Al2O3 favoured", "125 °C": "self-limited growth, off the film's composition, with solid C favoured", "150 °C": "self-limited growth, off the film's composition, with solid Al2O3 favoured", "175 °C": "self-limited growth, off the film's composition, with solid C favoured", "200 °C": "no growth of NiAl, with solid C favoured", "225 to 250 °C": "self-limited growth, off the film's composition, with solid C favoured", "275 °C": "self-limited growth, off the film's composition, with solid Al2O3 favoured", "300 °C": "self-limited growth, with solid Al2O3 favoured", "325 to 375 °C": "self-limited growth, off the film's composition, with solid Al2O3 favoured", "400 to 525 °C": "growth, off the film's composition, with solid Al2O3 favoured; the deposit rises steeply with a longer dose of Al(CH3)3, to several layers", "550 to 575 °C": "the cycles deposit an excess of the co-reactant's metal, off the film's composition, with solid Al2O3 favoured; the co-reactant by itself, from the clean face, goes on depositing its own metal", "600 to 650 °C": "the cycles deposit an excess of the co-reactant's metal, off the film's composition, with solid Al2O3 favoured; a dose converts or removes nearly all of the main solid within reach, so the amounts may depend on that assumed depth; the co-reactant by itself, from the clean face, goes on depositing its own metal"}, "°C": [100, 150, 200, 250, 300, 350, 400], "Ni in a cycle": [0.32, 0.33, 0.11, 0.27, 0.41, 0.33, 0.25], "Al in a cycle": [0, 0, 0, 0.02, 0.46, 0.5, 0.58], "Ni from the precursor alone, with no sink for its carbon": [0, 0.011, 0, 0, 0, 0, 0], "Ni from the precursor alone, if its residues can form solids, and its carbon graphite, with no barrier": [0, 0.017, 0, 0, 0, 0.0084, 0], "atoms a nm² in a cycle with longer doses of Al(CH3)3": {"350 °C, where a longer dose's amounts are still changing": {"times as long": [1, 10, 100], "Ni": [0.33, 0.13, 0.24], "Al": [0.5, 0.43, 5.5]}, "375 °C": {"times as long": [1, 10, 100, 1000], "Ni": [0.17, 0.19, 0.38, 0.56], "Al": [0.3, 1.7, 16, 100]}, "400 °C": {"times as long": [1, 10, 100, 1000], "Ni": [0.25, 0.35, 0.57, 1.0], "Al": [0.58, 4.6, 40, 230]}}, "still_changing_in_the_last_cycle": "75 to 125, 200 and 350 to 375 °C", "C left in broken ligands by its first dose": [9.8, 9.5, 7.4, 5.0, 6.0, 6.9, 7.1], "at_50_°C_where_the_cycles_give_no_growth": {"left_on_each_nm2": {"O*": 4.9, "CH3CCCCH3*": 2.0, "Al(CH3)2*": 0.14, "H*": 0.051}}}, "RPBE": {"outcomes": {"50 to 150 °C": "no growth of NiAl", "175 to 325 °C": "no growth of NiAl, with solid C favoured", "350 to 375 °C": "no growth of NiAl, with solid C favoured; the co-reactant by itself, from the clean face, goes on depositing its own metal", "400 to 425 °C": "the cycles deposit an excess of the co-reactant's metal, with solid C favoured; the co-reactant by itself, from the clean face, goes on depositing its own metal", "450 to 650 °C": "the cycles deposit an excess of the co-reactant's metal; the co-reactant by itself, from the clean face, goes on depositing its own metal"}, "°C": [100, 150, 200, 250, 300, 350, 400], "Ni in a cycle": [0, 0, 0, 0, 0, 0, 0], "Al in a cycle": [0, 0, 0, 0.0056, 0, 0.3, 1.1], "Ni from the precursor alone, with no sink for its carbon": [0, 0, 0, 0, 0, 0, 0], "Ni from the precursor alone, if its residues can form solids, and its carbon graphite, with no barrier": [0, 0, 0, 0, 0, 0, 0], "atoms from Al(CH3)3 alone, in one dose after a long exposure of the clean face": [0, 0, 0, 0, 0.013, 0.25, 1.2], "still_changing_in_the_last_cycle": "325 °C", "C left in broken ligands by its first dose": [0, 0, 0, 0, 0, 0, 0], "at_375_°C_where_the_cycles_give_no_growth": {"left_on_each_nm2": {"Al*": 13, "Al(CH3)*": 4.1, "O*": 0.13}, "most_limiting_step": "Ni(acac)2* → Ni(acac)* + acac*, in the dose and purge of Ni(acac)2. Its barrier on the bare face is 0.38 eV. Made ten times faster both ways, it raises the growth a few cycles later from 0.0026 to 0.023, the most of 38 tried that pile up no residue. Over the last 20 of 200 more cycles the mean growth is 0.012 with that haste, and 0.0022 without."}}, "rev-vdW-DF2, if every adsorbate crowds every other": {"50 °C": "no growth of NiAl, with solid Al2O3 favoured", "75 to 100 °C": "no growth of NiAl, with solid C favoured", "125 to 550 °C": "no growth of NiAl, with solid Al2O3 favoured", "575 °C": "self-limited growth, off the film's composition, with solid Al2O3 favoured", "600 °C": "growth, off the film's composition, with solid Al2O3 favoured; the deposit rises steeply with a longer dose of Al(CH3)3, to several layers", "625 to 650 °C": "growth, with solid Al2O3 favoured; the deposit rises steeply with a longer dose of Al(CH3)3, to several layers"}}, "one_simulated_cycle": {"about": "Cycle 100 of rev-vdW-DF2's simulation at 350 °C, on each nm². Only the largest amounts are given.", "doses": [{"dose": "Ni(acac)2", "gases_given_off_less_taken_up": {"Ni(acac)2(g)": -0.18, "AlH2(acac)(g)": 0.14, "CH3(g)": 0.12, "H2(g)": 0.069, "Al(CH3)3(g)": 0.035, "C2H2(g)": 0.028, "Al(acac)(CH3)2(g)": 0.017}, "left_after_its_purge": {"Al*": 13, "O*": 9.2, "Al(CH3)*": 6.0, "Al(acac)*": 0.19}, "change_in_solids": {"Ni2Al3(s)": 0.15, "NiAl3(s)": -0.14}}, {"dose": "Al(CH3)3", "gases_given_off_less_taken_up": {"Al(CH3)3(g)": -1.8, "CH3(g)": 1.2, "H2(g)": 1.2, "AlH(CH3)2(g)": 0.93, "C2H2(g)": 0.44, "AlH2(acac)(g)": 0.13, "Al(acac)(CH3)2(g)": 0.059}, "left_after_its_purge": {"Al*": 13, "O*": 9.2, "Al(CH3)*": 6.6, "CCCHCC*": 0.15}, "change_in_solids": {"NiAl3(s)": 0.15, "Ni2Al3(s)": -0.072}}, {"dose": "H2", "gases_given_off_less_taken_up": {"H2(g)": -0.29, "CH2CCHCCH(g)": 0.15, "AlH(CH3)2(g)": 0.1, "CH3(g)": 0.006, "CH4(g)": 0.005, "H2O(g)": 0.005}, "left_after_its_purge": {"Al*": 13, "O*": 9.2, "Al(CH3)*": 6.4}, "change_in_solids": {"NiAl3(s)": 0.074, "Ni2Al3(s)": -0.036}}]}, "simulated_window_up_to_400_°C": {"rev-vdW-DF2": "none", "r²SCAN+rVV10": "none", "optB88-vdW": "none", "RPBE": "none", "agreement": "No functional has one.", "rev-vdW-DF2, if every adsorbate crowds every other": "none", "self-limited growth, without the window's other conditions": {"rev-vdW-DF2": "100 to 150 and 350 to 375 °C", "r²SCAN+rVV10": "150 °C", "optB88-vdW": "75 to 175 and 225 to 375 °C", "RPBE": "none"}}}